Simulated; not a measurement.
{"formula": "Ru2TiGe", "space_group": "P4/mmm", "property": "plasma frequency and Fermi velocity", "method": {"name": "r²SCAN", "program": "The DFT code and BoltzTraP2 26.3.1", "known_error": "In our tests on 28 metals, its plasma frequencies missed the measured ones by 13% in the median and were mostly too high, most of all in the magnets Fe and FeSn, at 1.7 and 2.6 times the measured."}, "notes": ["BoltzTraP2 interpolated the bands from 822 irreducible k-points. The sums over the Fermi surface are at 300 K, without spin–orbit coupling. The plasma frequency is Drude's, unscreened. All electrons are taken to have one mean free path λ, which isn't calculated. Correlations that make electrons heavier are left out."], "caution": "Some of these results are doubtful; see the notes after them.", "structure": {"cell": {"a": 4.226, "c": 3.091}, "sites": [["Ru", "2e", 0, 0.5, 0.5], ["Ti", "1a", 0, 0, 0], ["Ge", "1c", 0.5, 0.5, 0]], "relaxed_in": "r²SCAN", "starting_structure": "a calculated one from the Open Quantum Materials Database"}, "values": {"plasma_frequency_eV": 1.25, "rms_fermi_velocity_1e5_m_per_s": 4.33, "resistivity_times_mean_free_path_1e-16_ohm_m2": 152, "lowest_plasma_frequency_eV": 1.15, "highest_plasma_frequency_eV": 1.3, "resistivity_times_mean_free_path_along_best_axis_1e-16_ohm_m2": 149, "resistivity_times_mean_free_path_along_worst_axis_1e-16_ohm_m2": 159}, "ground_state": {"method": "r²SCAN", "program": "dft", "energy_above_hull_meV_per_atom": 85, "magnetic_order": "none"}, "notes_on_the_results": {"notes": ["The plasma frequency is 1.30 eV in the ab plane and 1.15 along c, with a root mean square of 1.25. On their own k-mesh, these sums have 0.044 states per eV and atom at the Fermi level.", "The resistivity times λ is 149 × 10⁻¹⁶ Ω m² in the ab plane and 159 along c, with a harmonic mean of 152.", "In this method it has few carriers, whose number rests on a slight overlap of the bands, so these figures are only rough.", "The remaining notes are on the crystal's structure and ground state.", "The crystal lies 85 meV per atom above another structure of this formula, one from the Materials Project in space group Fm-3m."]}, "run_times": {"this_property": ["r²SCAN single point with band energies, 5 runs (4 atoms, 784 k-points): from 9 s (bands at 135 k-points) to 12 s (bands at 320 k-points) on 4 vCPUs (AMD EPYC), summing to 51 s.", "BoltzTraP2, band interpolation and Boltzmann transport, 3 runs (4 atoms, 4 bands): from 5 s (135 irreducible k-points) to 9 s (822 irreducible k-points) on 4 vCPUs (AMD EPYC), summing to 19 s.", "Together these used 4.7 vCPU-minutes."]}}